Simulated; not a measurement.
{"step": "C6H6* → cyclo[CCHCHCHCHCH]* + H*", "covered_by": "Si*, 18 in the cell, or 14.5 a nm²", "abbreviations": {"C6H6": "benzene, C6H6"}, "face": "tetragonal WSi₂(112)", "about": "Part of a network of reactions for the thermal atomic layer deposition of WSi2 on itself. The slab was cut from the crystal at rev-vdW-DF2's lattice (a = 3.226, c = 7.858 Å), and is 8.4 Å thick, with its lowest 57% of atoms held and Si outermost. In rev-vdW-DF2 it had the lowest surface energy of 19 endings of 9 low-index faces that aren't polar, each in its smallest cell, at chemical potentials midway between those of the film's equilibria with its two neighbouring solids. In rev-vdW-DF2's tests of this slab with Cl, CO and an adatom, a finer k-mesh than the energies' moved an energy of adsorption by up to 0.005 eV (0.3%), a wider cell (where the site was the same) by 0.04 eV (2.4%), and more held layers by 0.09 eV (5.5%), where the percentages are of those energies' mean size. Its outer atoms shift off their symmetric places, in patterns that lie within 0.02 eV a cell of one another. The film is taken to be this form of the crystal, though it may grow in another, or be amorphous.", "method": "Plane-wave PAW DFT in our DFT code. rev-vdW-DF2 made the structures and vibrations, from starts that learned potentials proposed, and r²SCAN+rVV10, optB88-vdW and RPBE are single points on those structures. optB88-vdW is close kin to rev-vdW-DF2, so their agreement shows little. RPBE has no dispersion, so it binds large fragments too weakly, to the slab and to each other. A star marks what is adsorbed. Energies are electronic, with no zero-point energy unless they say so. PET-MAD ran with D3 dispersion. The slab is W24Si60, with its lowest 48 atoms held, in a cell of 1.24 nm² by 30 Å, with a dipole correction. Its k-mesh is 2×2 shifted for structures and 3×3 for energies, which are extrapolated from a Gaussian smearing of 0.2 eV. Each energy had a search for lower electronic states. rev-vdW-DF2's also tested for a magnet, and the other methods have spin only where it found one. In a bond or a structure the slab's atoms are marked (s) and the layer's (l), and z is from the slab's highest atom under the layer alone. Atoms count as bonded within 1.22 times the sum of their covalent radii plus 0.1 Å, and hollows of different stacking aren't told apart. Wavenumbers are with the slab held still, so by the reduced mass the stretch of a bond to one of its atoms is too low, by up to about half where that atom is much the lighter. The layer is held still too, so the stretch of a heavy atom's bond to one of its light atoms can be several times too low. The layer serves as the surface. Its atoms stay near their places in the lowest arrangement found in which all touch the slab, and none of the slab's moves by over about 1.8 Å. Each energy is taken against that layer alone. Whatever the equation names is added to the whole layer. Whether such a layer would form, or last at a process's temperature, isn't tested here. Each reactant and product is at its lowest found, in a cell of its own with the whole layer.", "the_layer_alone_in_rev-vdW-DF2": {"copies_by_their_bonds": {"Si to 1 Si": 7, "Si to 2 Si and 1 W": 6, "Si to 2 Si": 2, "Si to 1 Si and 1 W": 1, "Si to 3 Si and 1 W": 1, "Si to 3 Si": 1}, "contacts_of_bonding_length_between_copies": {"Si–Si": 27}, "it_rebuilds_the_face": "It moves atoms of the slab by up to about 1.4 Å."}, "search": "The learned potential PET-MAD began 18 scans and 40 guesses with the bonds half made, and refined the lowest. DFT tried 1 of its lowest paths, and a lower one may exist. Moves between sites are taken to be faster than the step.", "known_errors": ["Against 15 barriers of small molecules on Ru, Rh, Ir and NiAl, derived from measurements (three are those of functionals that match molecular beams, one of them RPBE), the mean absolute error was 0.41 eV (46% of the mean size) in rev-vdW-DF2, 0.50 (55%) in r²SCAN+rVV10, 0.35 (39%) in optB88-vdW and 0.16 (18%) in RPBE. On average rev-vdW-DF2 put the 7 from the gas 0.56 eV (77%) too low, the 5 splittings on the surface 0.29 eV (31%) too low and the 3 recombinations 0.28 eV (22%) too high. In rev-vdW-DF2, 29 differences between them of over 0.2 eV (0.87 on average) were 58% off, and 86% had the right sign. So rev-vdW-DF2 missed our pass mark (0.2 eV and 25%, with differences under 50% off and 85% right in sign). RPBE met it. Trends between faces are barely tested. No measured case had a halogen, a precursor or a large ligand, or was on Mo or a silicide.", "That check is of clean faces. Among spectators only two values were checked, water's binding among O on Ru and CO's barrier to burning among O on Rh (with 0.44 of a layer, against the measured 0.5), and the mean absolute error was 0.18 eV (20% of the mean size) in rev-vdW-DF2, 0.33 (37%) in r²SCAN+rVV10, 0.18 (21%) in optB88-vdW and 0.27 (30%) in RPBE. These are too few for a pass.", "A lower arrangement may exist. A fragment that is no step's reactant has seldom had such a start.", "Of 161 random states and tops on covered faces, a search twice as long from another seed found one lower by over 0.1 eV for 29 (18%), by 1.12 eV at most, and only a higher one for 25. It found one for 1 of the 2 that had none.", "In 14 random cases with no spin in the narrower cells, VASP's r²SCAN+rVV10 gave the saddles' heights over their two ends within 0.008 eV of this program's on average (1.0% of their mean size), and 0.04 eV at worst."], "outcome": "The top is a saddle that was converged on DFT's forces, with a negative curvature along its mode. DFT relaxations from its two sides gave the structures before and after it. Those could stop at 0.05 eV/Å, so either may be a shelf and no true minimum.", "top_above_the_reactants_eV": {"clean": {"rev-vdW-DF2": 1.36, "r²SCAN+rVV10": 1.44, "optB88-vdW": 1.37, "RPBE": 0.95}}, "top_above_the_free_molecule_eV": {"covered": {"rev-vdW-DF2": 0.12, "r²SCAN+rVV10": 0.02, "optB88-vdW": 0.1, "RPBE": 0.95, "range": "0.93 eV, 313% of their mean size (0.10 eV without RPBE)", "signs": "too near zero to tell"}, "clean": {"rev-vdW-DF2": 0.37, "r²SCAN+rVV10": 0.33, "optB88-vdW": 0.38, "RPBE": 1.06}}, "top_above_the_products_eV": {"clean": {"rev-vdW-DF2": 1.66, "r²SCAN+rVV10": 1.82, "optB88-vdW": 1.75, "RPBE": 1.76}}, "reaction_energy_eV": {"covered": {"rev-vdW-DF2": -0.57, "r²SCAN+rVV10": -0.64, "optB88-vdW": -0.73, "RPBE": -1.01, "range": "0.44 eV, 60% of their mean size (0.16 eV without RPBE)", "signs": "agree"}, "clean": {"rev-vdW-DF2": -0.3, "r²SCAN+rVV10": -0.38, "optB88-vdW": -0.37, "RPBE": -0.82}}, "rise_of_the_top_from_the_clean_face_eV": {"rev-vdW-DF2": -0.25, "r²SCAN+rVV10": -0.3, "optB88-vdW": -0.28, "RPBE": -0.11, "range": "0.19 eV, 81% of their mean size (0.05 eV without RPBE)", "signs": "agree"}, "rates": {"about": "By transition-state theory, at kT/h over the highest in free energy of the top and the two sides, with no tunnelling, diffusion or count of equivalent paths. Where two fragments meet, a constant is per site, and is to be multiplied by both coverages. The adsorbate's atoms vibrate harmonically on a rigid slab, with imaginary modes and those under 50 cm⁻¹ raised to that, which understates the entropy of what is loosely bound. They leave out the layer's own vibrations and the entropy of its arrangements.", "°C": [200, 300, 400], "from_the_gas": {"about": "Of an ideal gas that is trapped at every collision, and then either leaves or takes this step, on 15 sites a nm².", "collisions_per_site_and_s_at_10_Pa": [9100.0, 8300.0, 7700.0], "log10_chance_per_collision": {"rev-vdW-DF2": [-4.0, -3.9, -3.7], "r²SCAN+rVV10": [-3.0, -3.0, -3.0], "optB88-vdW": [-3.8, -3.7, -3.6], "RPBE": [-12.8, -11.1, -9.9], "range": [9.8, 8.1, 6.9], "range_without_RPBE": [1.0, 0.9, 0.7]}}}, "in_rev-vdW-DF2": {"apart": {"C6H6*": "C to 1 Si (×2)", "cyclo[CCHCHCHCHCH]*": "C to 1 Si", "H*": "H to 1 Si"}, "along_the_path": {"before": {"eV_against_the_top_on_the_structures_mesh": -0.63, "parting_C3–H4_Å": 1.09, "bonded": "no bond to the slab"}, "top": {"eV_against_the_top_on_the_structures_mesh": 0.0, "parting_C3–H4_Å": 1.28, "bonded": "C to 1 Si; H to 1 Si"}, "after": {"eV_against_the_top_on_the_structures_mesh": -0.63, "parting_C3–H4_Å": 2.3, "bonded": "C to 1 Si; H to 1 Si"}}, "at_the_top": {"bonds_to_the_slab_Å": {"C3–Si(l)": [1.98], "H4–Si(l)": [1.89]}, "own_bonds_Å": {"C1–C3": 1.44, "C3–H4": 1.28, "C3–C5": 1.44, "C5–C7": 1.38, "C7–C9": 1.4, "C1–C11": 1.38, "C9–C11": 1.4}, "bader_charge_e": -0.49, "bader_charges_e": {"C1": -0.03, "C3": -0.58, "C5": -0.03, "C7": -0.01, "C9": -0.01, "C11": -0.01}, "work_function_eV": {"the_layer_alone": 4.77, "with_it": 4.03}, "wavenumbers_cm-1": "87i 52 78 138 169 188 376 400 531 598 658 698 790 796 869 914 940 960 972 989 1004 1019 1086 1148 1179 1271 1327 1415 1438 1519 1569 3053 3056 3081 3087 3105", "structure_Å": "C1 0.00 0.00 4.41; H2 -0.72 -0.68 3.94; C3 0.73 0.93 3.58; H4 -0.09 1.61 2.87; C5 1.65 1.80 4.26; H6 2.22 2.53 3.68; C7 1.81 1.75 5.64; H8 2.52 2.43 6.12; C9 1.08 0.83 6.40; H10 1.22 0.79 7.49; C11 0.18 -0.04 5.78; H12 -0.39 -0.76 6.37; Si(l) 1.38 0.10 1.90; Si(l) -0.97 2.58 1.51"}}, "notes": ["In RPBE the reactant lies above the free molecule at this structure, so barriers and rates from that state mean little there."], "doubts": ["Some of these results are doubtful; see the notes after them."], "notes_on_the_results": {"doubts": ["In rev-vdW-DF2 1 of 4 starts of C6H6* didn't stay as they were. The lowest of those moved an atom of the surface by 1.8 Å, 0.60 eV above the given state.", "cyclo[CCHCHCHCHCH]* moves an atom of the slab or the layer by 1.18 Å, so it doesn't simply lie on the face as that was cut.", "H* moves an atom of the slab or the layer by 1.5 Å, so it doesn't simply lie on the face as that was cut."]}, "run_times": ["a search for a fragment's layers with the learned potential PET-MAD (113 atoms): 3,032 s on 16 vCPUs (AMD EPYC).", "anneals by molecular dynamics, and relaxations with a learned potential, and not DFT (102 atoms): 103 s on one shared H100.", "relaxations with a learned potential, and not DFT (102 atoms): 2 s on one shared H100.", "rev-vdW-DF2 relaxation of a slab in our DFT code, 5 runs (102 atoms): 54 to 149 s each on 16 vCPUs (AMD EPYC).", "rev-vdW-DF2 single point on a slab in our DFT code, with a search for lower electronic states, 4 runs (102 to 114 atoms): 35 to 414 s each on 16 vCPUs (AMD EPYC, Intel Xeon).", "a search for a fragment's poses with the learned potential PET-MAD (114 atoms): 921 s on 16 vCPUs (Intel Xeon).", "a search for a step's saddles with the learned potential PET-MAD (114 atoms): 1,942 s on 16 vCPUs (AMD EPYC).", "rev-vdW-DF2 search for a saddle and its ends in our DFT code, with the learned potential PET-MAD choosing the steps (114 atoms): 770 s on 16 vCPUs (AMD EPYC).", "r²SCAN+rVV10 single point on a slab in our DFT code, with a search for lower electronic states, 2 runs (102 to 114 atoms): 143 to 211 s each on 16 vCPUs (AMD EPYC).", "optB88-vdW single point on a slab in our DFT code, with a search for lower electronic states, 2 runs (102 to 114 atoms): 178 to 202 s each on 16 vCPUs (Intel Xeon).", "RPBE single point on a slab in our DFT code, with a search for lower electronic states, 2 runs (102 to 114 atoms): 34 to 167 s each on 16 vCPUs (AMD EPYC, Intel Xeon).", "rev-vdW-DF2 force constants of an adsorbate by finite differences in our DFT code, 2 runs (114 atoms): 502 to 603 s each on 16 vCPUs (AMD EPYC)."]}